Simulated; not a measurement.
{"formula": "BiCu2Te2", "space_group": "P6_3/mmc", "property": "band gap", "method": {"name": "HSE06, without phonons or spin–orbit coupling, but for the values that name the coupling", "program": "dft", "known_error": "In our tests HSE06 closed several narrow gaps, of up to 0.3 eV, and an optical one of 0.75 eV. A zero can also be false where the real crystal has a lower symmetry."}, "notes": ["The calculation keeps the crystal's symmetry, so it could miss a gap that needs orbitals or charges to order, or atoms to pair."], "structure": {"cell": {"a": 4.184, "c": 15.713}, "sites": [["Bi", "2c", "1/3", "2/3", 0.25], ["Cu", "4e", 0, 0, 0.1562], ["Te", "4f", "1/3", "2/3", 0.5923]], "relaxed_in": "r²SCAN+rVV10", "starting_structure": "a calculated one from the Alexandria database"}, "values": {"band_gap_eV": 0.0, "band_gap_with_spin_orbit_eV": 0.0}, "ground_state": {"method": "r²SCAN+rVV10", "program": "dft", "energy_above_hull_meV_per_atom": 96, "band_gap_eV": 0.0, "band_gap_with_spin_orbit_eV": 0.0, "magnetic_order": "none"}, "notes_on_the_results": {"notes": ["When HSE06 is made self-consistent with spin–orbit coupling, there is still no gap."]}, "run_times": {"this_property": ["HSE06 single point with band energies (10 atoms, 98 k-points, bands at 4 k-points): 32 s on 16 vCPUs (AMD EPYC).", "HSE06 single point (10 atoms, 98 k-points): 13 s on 16 vCPUs (AMD EPYC).", "r²SCAN+SOC single point with band energies (10 atoms, 192 k-points, with a search for the band edges over many further k-points): 30 s on 16 vCPUs (Intel Xeon).", "HSE06+SOC single point with band energies (10 atoms, 98 k-points, bands at 2 k-points): 4.5 min on 32 vCPUs (Intel Xeon).", "r²SCAN single point, 2 runs (10 atoms): 12 s (72 k-points) and 31 s (576 k-points) on 4 vCPUs (Intel Xeon).", "r²SCAN single point with band energies (10 atoms, 300 k-points, bands at 108 k-points): 8 s on 16 vCPUs (AMD EPYC).", "Together these used 2.8 vCPU-hours."]}}